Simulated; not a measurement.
{"formula": "Mg3HfCu8", "space_group": "P3m1", "property": "plasma frequency and Fermi velocity", "method": {"name": "r²SCAN", "program": "The DFT code and BoltzTraP2 26.3.1", "known_error": "In our tests on 28 metals, its plasma frequencies missed the measured ones by 13% in the median and were mostly too high, most of all in the magnets Fe and FeSn, at 1.7 and 2.6 times the measured."}, "notes": ["BoltzTraP2 interpolated the bands from 348 irreducible k-points. The sums over the Fermi surface are at 300 K, without spin–orbit coupling. The plasma frequency is Drude's, unscreened. All electrons are taken to have one mean free path λ, which isn't calculated. Correlations that make electrons heavier are left out."], "values": {"plasma_frequency_eV": 4.04, "rms_fermi_velocity_1e5_m_per_s": 4.15, "resistivity_times_mean_free_path_1e-16_ohm_m2": 13.8, "lowest_plasma_frequency_eV": 3.28, "highest_plasma_frequency_eV": 4.37, "resistivity_times_mean_free_path_along_best_axis_1e-16_ohm_m2": 12.3, "resistivity_times_mean_free_path_along_worst_axis_1e-16_ohm_m2": 18.2}, "structure": {"cell": {"a": 4.936, "c": 7.996}, "sites": [["Mg", "1a", 0, 0, 0], ["Mg", "1a", 0, 0, 0.3718], ["Mg", "1b", "1/3", "2/3", 0.4831], ["Hf", "1b", "1/3", "2/3", 0.865], ["Cu", "1c", "2/3", "1/3", 0.4327], ["Cu", "1c", "2/3", "1/3", 0.9306], ["Cu", "3d", 0.4981, 0.5019, 0.1783], ["Cu", "3d", 0.8361, 0.1639, 0.6822]], "relaxed_in": "r²SCAN", "starting_structure": "a calculated one from the Alexandria database"}, "ground_state": {"method": "r²SCAN", "program": "dft", "energy_above_hull_meV_per_atom": 4, "magnetic_order": "none"}, "notes_on_the_results": {"notes": ["The plasma frequency is 4.37 eV in the ab plane and 3.28 along c, with a root mean square of 4.04. On their own k-mesh, these sums have 0.51 states per eV and atom at the Fermi level.", "The resistivity times λ is 12.3 × 10⁻¹⁶ Ω m² in the ab plane and 18.2 along c, with a harmonic mean of 13.8."]}, "run_times": {"this_property": ["r²SCAN single point with band energies (12 atoms, 320 k-points, bands at 54 k-points): 28 s on 4 vCPUs (AMD EPYC).", "r²SCAN single point with band energies, 4 runs (12 atoms, 320 k-points): from 21 s (bands at 161 k-points) to 37 s (bands at 320 k-points) on 16 vCPUs (AMD EPYC), summing to 2.1 min.", "BoltzTraP2, band interpolation and Boltzmann transport, 3 runs (12 atoms): from 6 s (5 bands, 54 irreducible k-points) to 9 s (6 bands, 348 irreducible k-points) on 4 vCPUs (AMD EPYC), summing to 21 s.", "Together these used 37 vCPU-minutes."]}}